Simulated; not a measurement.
{"formula": "TbPd2Ge2", "space_group": "I4/mmm", "property": "vacancy", "of": {"defect": "Tb vacancy", "charge": 0}, "method": {"name": "r²SCAN supercell, relaxed in a fixed cell", "program": "our DFT code", "known_error": "In 25 pure metals the vacancy's energy was 0.3 eV from the measured one on average and up to 1.1 eV off; no alloy or metallic compound was checked, and of magnetic compounds only two oxides, whose O vacancies were 0.3 and 0.9 eV too high."}, "notes": ["It is in a supercell of 50 atoms that repeats every 9.5 Å.", "The 4f electrons of Tb are held in the core, so their moments are left out, and their number can't change beside a vacancy.", "In the compound the chemical potential of Tb is at most its element's, and wherever it is lower, the vacancy costs less by as much.", "The remaining notes are on the crystal's structure and ground state.", "Tb is calculated as trivalent, with its 4f electrons held in the core, so their moment and levels are left out. Its PAW file is pslibrary's, regenerated with an added f projector that was set by agreement with VASP."], "caution": "The crystal's structure or ground state is in some doubt; see the notes after the results.", "values": {"formation_energy_with_its_atom_put_in_its_element_eV": 4.3, "the_same_with_no_atom_moved_eV": 4.35, "element_as": "hcp Tb (space group P6_3/mmc; taken without spin, though weak 5d moments would lower that metal by about 20 meV per atom in r²SCAN with 4f frozen)", "change_of_net_moment_without_4f_moments_muB": 0.0}, "structure": {"cell": {"a": 4.235, "c": 10.141}, "sites": [["Tb", "2a", 0, 0, 0], ["Pd", "4d", 0, 0.5, 0.25], ["Ge", "4e", 0, 0, 0.3807]], "relaxed_in": "r²SCAN", "starting_structure": "a calculated one from the Materials Project"}, "ground_state": {"method": "r²SCAN", "program": "our DFT code", "energy_above_hull_meV_per_atom": 0, "magnetic_order_without_4f_moments": "none"}, "notes_on_the_results": {"notes": ["Relaxing moves the nearest atoms: 10 Ge by 0.03 Å inwards on average; 8 Pd by 0.04 Å outwards.", "A learned potential (PET-OMat) gave DFT its first guess, and found no other low minimum by pushing the atoms around this vacancy.", "The remaining notes are on the crystal's structure and ground state.", "Learned potentials relaxed some other structures of this formula and put them higher, and DFT didn't calculate them, so one may still be lower."]}, "run_times": {"this_property": ["The learned potential PET-OMat, relaxations of a supercell with a vacancy (49 atoms, 1 defect position): 20 s on 16 vCPUs (Intel Xeon).", "Our DFT code, r²SCAN relaxation in a fixed cell, 2 runs (18 k-points, 4 steps): 40 s (50 atoms) and 49 s (49 atoms) on 16 vCPUs (Intel Xeon).", "Our DFT code, r²SCAN single point, 5 runs: from 26 s (49 atoms, 18 k-points) to 3.2 min (49 atoms, 175 k-points) on 16 vCPUs (Intel Xeon), summing to 7.9 min.", "Our DFT code, r²SCAN single point (5 atoms, 180 k-points): 12 s on 4 vCPUs (Intel Xeon).", "Together these used 2.6 vCPU-hours.", "Its runs, timed or not, include those on the perfect crystal, but not any shared ones behind its element's energy."]}}